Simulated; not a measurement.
{"formula": "Cs2NbAtBr5", "space_group": "Fmm2", "property": "refractive index and optical absorption", "method": {"name": "r²SCAN+rVV10 by independent particles, moved to HSE06's gap, without excitons, local fields, phonons or spin–orbit coupling", "program": "dft", "known_error": "We have no test on magnets, and in our tests on 54 other crystals with direct gaps over 1.2 eV, it missed the refractive index measured below the gap by 3% on average."}, "notes": ["Spin–orbit coupling, which is left out, may change the gap and this spectrum.", "The onsets share the error of HSE06's gap. In our one test on a magnet of a 4d or 5d metal HSE06's gap was about 2 eV wider than the measured one, and in 44 magnetic insulators of 3d metals it missed by 0.7 eV on average.", "The remaining notes are on the crystal's structure and ground state.", "Nearly all the compounds of At from which the hull is built are copies of like elements' compounds, so a missing competing phase is likelier than usual.", "Spin–orbit coupling, left out unless a result names it, is strong in At. In our r²SCAN tests it raised four astatides' formation energies by 0.2 eV per At atom, lowered KAtF₄'s by as much, and narrowed the astatides' gaps by up to 0.9 eV.", "Without a U, the gap in r²SCAN+rVV10 of a compound with moments on an open d shell can be several times too narrow.", "r²SCAN+rVV10 can choose the wrong magnetic order, or give one to a crystal that really has none."], "caution": "Some of these results are doubtful; see the notes after them.", "structure": {"cell": {"a": 10.597, "b": 11.262, "c": 10.985}, "sites": [["Cs", "8b", 0.25, 0.25, 0], ["Nb", "4a", 0, 0, 0.2491], ["At", "4a", 0, 0, 0.5149], ["Br", "4a", 0, 0, 0.012], ["Br", "8c", 0, 0.2317, 0.2502], ["Br", "8d", 0.2401, 0, 0.2556]], "relaxed_in": "r²SCAN+rVV10", "starting_structure": "a guess, made by putting other elements into another crystal's structure, with its cell estimated from like compounds, by learned potentials and a fit to DFT's volumes"}, "values": {"refractive_index_at_long_wavelengths": 2.03, "electronic_permittivity": 4.13, "refractive_index_at_589_nm": 2.2, "refractive_index_at_589_nm_by_polarisation": {"along a": 2.27, "along b": 2.05, "along c": 2.27}, "birefringence_at_long_wavelengths": 0.117, "birefringence_at_589_nm": 0.229, "abbe_number": null, "onset_of_direct_absorption_at_1_per_μm_eV": 1.63, "onset_above_band_gap_eV": 0.26, "onset_of_direct_absorption_at_10_per_μm_eV": 2.73, "direct_absorption_at_589_nm_per_μm": 0.17, "efficiency_of_an_ideal_solar_cell_0.5_μm_thick_by_direct_absorption_percent": 13.0}, "ground_state": {"method": "r²SCAN+rVV10", "program": "dft", "energy_above_hull_meV_per_atom": 13, "magnetic_order": "antiferromagnetic"}, "notes_on_the_results": {"notes": ["Every transition is moved up by 1.03 eV, which makes the least direct gap 1.38 eV, as in HSE06. That is also its band gap, to within 0.02 eV.", "The transition across r²SCAN+rVV10's least direct gap is forbidden or nearly so: its Kane energy 2|p|²/m is under 0.01 eV. No transition at that point up to 3.0 eV higher has a mean Kane energy of 1 eV.", "Some polarisation reaches 1 per μm at 1.59 eV, but from 1.73 to 2.19 eV none does, and only at 2.86 eV do they all. By axis, it is first reached at 1.59 eV along a, 2.86 eV along b and 1.63 eV along c. In between, the strongest absorption falls back to 0.00 per μm, at 1.84 eV.", "Up to 8 eV, the mean ε₂, smoothed by 0.1 eV, has peaks of 0.17 at 1.7 eV, 1.8 at 2.9 eV, 3.2 at 4.0 eV and 3.1 at 5.6 eV.", "Light of 589 nm lies above the direct gap, so the index there is the real part of a complex one, which we haven't tested and which can change fast with the wavelength. The mean index rises by 0.1932 from 656 to 486 nm, for an Abbe number of 6.2, which doesn't count, since the crystal absorbs at or near those wavelengths.", "Sunlight (AM1.5G) offers 34.1 mA/cm² above the band gap of 1.37 eV, of which a film 500 nm thick on a mirror, with no reflection at its front, absorbs 13.4. With only the radiative loss of a perfect absorber with that gap, a film's efficiency would be 13.0%. That is as uncertain as the absorption near the edge.", "The shift exceeds the gap that it corrects, so the strength of the absorption near the edge is uncertain. Where that absorption is strong, the index is uncertain too, even at long wavelengths. In a magnet one shift for all transitions is crude, and those within an ion's own shell, which colour many such crystals, are missing. With At, spin–orbit coupling could lower the edge by anything from almost nothing to about 1.2 eV, and no value from this spectrum is corrected for that. If p, d or f levels of At form a band edge, spin–orbit coupling mixes them, which can brighten a weak or forbidden transition, though not one that parity forbids, and can shrink the spread between polarisations.", "A weaker band lies below the main absorption, and the onset at 1 per μm may be either's.", "The remaining notes are on the crystal's structure and ground state.", "The crystal's relaxation began in space group I4mm with 9 atoms in the primitive cell, and didn't keep that symmetry.", "One compound that might be among its lowest competing phases, Nb₁₂At₂₁Br (structure by analogy, space group Pcc2, with 68 atoms in its primitive cell), went uncalculated, so the energy above the hull may be too low."]}, "run_times": {"this_property": ["HSE06 single point with band energies (18 atoms, 16 k-points, bands at 4 k-points, spin-polarised): 1.7 min on 32 vCPUs (Intel Xeon).", "r²SCAN+rVV10 single point with independent-particle optics, 2 runs (18 atoms, 72 k-points, spin-polarised): 38 s (1 k-point for the optics, 35 empty bands) and 21 min (121 empty bands, k·p interpolation between the k-points) on 16 vCPUs.", "Together these used 6.7 vCPU-hours."]}}